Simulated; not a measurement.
{"formula": "Ru2Rh", "space_group": "Cm", "property": "Mössbauer parameters", "of": {"nucleus": "99Ru"}, "method": {"name": "r²SCAN", "program": "dft", "known_error": "In our tests its isomer shifts missed 11 measured ones by 0.06 mm/s on average, of a range of 1.9."}, "notes": ["The parameters are for atoms at rest. Velocities are for the γ ray of 89.4 keV. The coupling is eQVzz, for the excited level's tabulated quadrupole moment Q of +231 mb (Stone, IAEA, INDC(NDS)-0833, 2021). A site's number counts its element's sites in the structure's order.", "The isomer shift is against Ru metal, from the density at the nucleus by a straight line that is fitted to the measured shifts of 11 sites. Four of those are complex ions, which we calculated in salts of our own choice. We haven't compared this nucleus's calculated couplings with measured ones.", "Where the asymmetry is near 1, the signs and Vzz's axis say little."], "caution": "Some of these results are doubtful; see the notes after them.", "values": {"sites": {"Ru1": {"isomer_shift_mm_per_s": -0.02, "quadrupole_coupling_mm_per_s": 0.16, "Vzz_1e21_V_per_m2": 2.02, "asymmetry": 0.31, "Vzz_axis": "at 33° to its shortest bond (to Rh)"}, "Ru2": {"isomer_shift_mm_per_s": 0.0, "quadrupole_coupling_mm_per_s": 0.14, "Vzz_1e21_V_per_m2": 1.85, "asymmetry": 0.99}, "Ru3": {"isomer_shift_mm_per_s": 0.0, "quadrupole_coupling_mm_per_s": 0.07, "Vzz_1e21_V_per_m2": 0.9, "asymmetry": 0.2, "Vzz_axis": "at 13° to its shortest bond (to Rh)"}, "Ru4": {"isomer_shift_mm_per_s": -0.01, "quadrupole_coupling_mm_per_s": 0.1, "Vzz_1e21_V_per_m2": 1.3, "asymmetry": 0.94, "Vzz_axis": "at 26° to its shortest bond (to Rh)"}}, "mean_isomer_shift_mm_per_s": -0.01}, "structure": {"cell": {"a": 9.767, "b": 2.702, "c": 6.347, "beta": 103.79}, "sites": [["Ru", "2a", 0, 0, 0], ["Ru", "2a", 0.0557, 0, 0.6129], ["Ru", "2a", 0.3346, 0, 0.6666], ["Ru", "2a", 0.6651, 0, 0.3363], ["Rh", "2a", 0.39, 0, 0.2812], ["Rh", "2a", 0.7208, 0, 0.9421]], "relaxed_in": "r²SCAN", "starting_structure": "a calculated one from the Alexandria database"}, "ground_state": {"method": "r²SCAN", "program": "dft", "energy_above_hull_meV_per_atom": 20, "magnetic_order": "none"}, "notes_on_the_results": {"notes": ["At Ru2 the asymmetry is so near 1 that the quadrupole coupling and Vzz have no sign.", "At Ru3, a coarser mesh of k-points changes the quadrupole coupling by 0.01 mm/s.", "By Löwdin's projections, Ru1's d orbitals hold 7.19 electrons, and dxy + dx²−y² − (dxz + dyz)/2 − dz² is +0.07, with z along the axis of Vzz; Ru2's d orbitals hold 7.17 electrons, and dxy + dx²−y² − (dxz + dyz)/2 − dz² is +0.01, with z along the axis of Vzz; Ru4's d orbitals hold 7.18 electrons, and dxy + dx²−y² − (dxz + dyz)/2 − dz² is +0.05, with z along the axis of Vzz. These counts move charge from anions to cations, so they compare only between sites with like neighbours, and to about 0.03 electron. A positive imbalance makes Vzz more positive, but uneven p orbitals, which aren't counted, often outweigh it.", "The remaining notes are on the crystal's structure and ground state.", "The crystal lies 20 meV per atom above another structure of this formula, one from Alexandria in space group Cmcm."]}, "run_times": {"this_property": ["r²SCAN single point with electric field gradients, 2 runs (6 atoms): 52 s (2,450 k-points) and 2.0 min (5,400 k-points) on 16 vCPUs (Intel Xeon).", "r²SCAN single point (6 atoms, 1,152 k-points): 60 s on 4 vCPUs (Intel Xeon).", "Together these used 50 vCPU-minutes."]}}